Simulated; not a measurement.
{"material": "amorphous Sc₀.₉Hf₀.₁O₁.₅₅ on Si", "family": "amorphous insulators on silicon, germanium and other cubic channels", "design": {"channel": "Si", "host": "Sc", "guest": "Hf", "share": 0.1, "nitrogen": 0}, "what": "one periodic stack of amorphous Sc₀.₉Hf₀.₁O₁.₅₅ and Si(001), with two interfaces", "formula": "Hf5Sc42O89Si88", "method": "A stack is periodic, with two abrupt interfaces on Si(001), and has no native oxide, interlayer, hydrogen or fixed charge. The insulator has just enough extra anions to take the electrons of the faces' cut bonds. The insulator was melted and quenched between the faces by the learned potential PET-MAD, with every mass set to 25 u, under restraints that keep the channel whole, its back bonds free of anions, the anions apart and the film unpolarised. Then r²SCAN relaxed it for up to about eight steps at one k-point, with the channel's inner planes held, and lined up the two sides by the potentials at their atoms. The insulator's edges are medians over 6 cells of the glass alone, which PET-MAD quenched and r²SCAN relaxed. They are from PBE0 with 1/ε∞ of exact exchange, in one snapshot of PET-MAD's zero-point and 300 K vibrations. The channel's edges are HSE06's at r²SCAN's lattice, with the valence edge raised as spin–orbit coupling raises r²SCAN's. The code is our DFT code, but for the channel's lattice and spin–orbit shift and the glass's ε∞, which are VASP's.", "check_against_measurements": {"summary": "This method failed its check, against internal photoemission from one group on 12 channels and photoemission from seven groups on silicon. Between channels, a change in the insulator's conduction edge over the channel's valence edge was 0.68 eV off (root mean square), where 0.5 was allowed and predicting no change gives 0.70. A change of insulator was 0.69 eV off for electrons, against 0.64, and 0.87 for holes, against 0.92. Without silica, both were about twice as far off as predicting no change. Against internal photoemission, the conduction edges of insulators other than silica lay 0.5 eV too low on silicon, on average, and 0.5 eV too high on germanium. Barriers for holes were 0.7 eV too high on average, and Al₂O₃'s and HfO₂'s on silicon 0.9 to 2.3 eV too high. Nine of the alloy channels weren't compared, SiGe among them. The channel's gap, which the barrier for electrons subtracts, is unchecked, as are the density, the permittivity and the bonds.", "properties": {}}, "caveats": ["The potential feels no long-range field, and it sets where the ions near the interface end up, and so the interface's dipole. Melting eight pairs again in r²SCAN moved their mean barriers by up to 0.7 eV, and the standard errors leave that out.", "A stack has a gap if r²SCAN gives it over 0.3 eV at its one k-point. The others are averaged in, and the mean is unsound if they are the majority.", "By our own rule, a cell is partly crystallised if its cations' strongest Bragg peak is over half a perfect crystal's. Glassy ones have 0.15 to 0.4 of it, and some lie between.", "The hybrid's gaps of these glasses can miss those of real films by about 2 eV either way. Silica's is 9.9 eV against a measured 8.9 (Afanas'ev and Stesmans, 2000)."], "against_photoemission": "This very pair wasn't compared. In the check's Sc₂O₃ on Si, the insulator's conduction edge over the channel's valence edge is 0.33 eV below one group's measured value, and the barrier for holes is 0.51 eV above what follows from that group's gap of the insulator. This design may miss by another amount.", "this_stack": {"electron_barrier_ev": 1.846, "hole_barrier_ev": 2.884, "r2scan_gap_at_one_k_point_ev": 0.746}, "mean_of_all_stacks": {"electron_barrier_ev": 1.532, "hole_barrier_ev": 3.198, "percent_with_a_gap": 100.0}, "partly_crystallised": false, "strongest_bragg_peak_of_the_cations": 0.272, "mean_atom_of_the_channel_faces": {"bonds_to_insulator_anions": 1.938, "bonds_to_insulator_cations": 0.0, "bonds_along_the_face": 0.0, "share_with_under_four_bonds": 0.062}, "largest_force_left_ev_angstrom": 0.121, "quench_ps": 13.8, "structure_from_learned_potential": {"lattice_angstrom": [[10.88, 0.0, 0.0], [0.0, 10.88, 0.0], [0.0, 0.0, 31.366]], "sites_fractional": [["Si", 0.9747, 0.0018, 0.4313], ["Si", 0.2948, 0.263, 0.4396], ["Si", 0.0265, 0.5366, 0.4436], ["Si", 0.2311, 0.7575, 0.4379], ["Si", 0.5349, 0.0271, 0.434], ["Si", 0.7247, 0.2334, 0.4169], ["Si", 0.48, 0.4939, 0.4379], ["Si", 0.7732, 0.7826, 0.4384], ["Si", 0.1337, 0.3791, 0.4004], ["Si", 0.3868, 0.1293, 0.3904], ["Si", 0.1224, 0.8874, 0.3914], ["Si", 0.3699, 0.6344, 0.3947], ["Si", 0.619, 0.396, 0.3896], ["Si", 0.8795, 0.1317, 0.3831], ["Si", 0.6283, 0.8747, 0.392], ["Si", 0.8831, 0.6341, 0.3957], ["Si", 0.012, 0.2639, 0.3483], ["Si", 0.2547, 0.0046, 0.3481], ["Si", 0.0024, 0.7545, 0.348], ["Si", 0.2495, 0.5018, 0.3503], ["Si", 0.5058, 0.2543, 0.3461], ["Si", 0.7477, 0.9982, 0.3454], ["Si", 0.4991, 0.7512, 0.349], ["Si", 0.7591, 0.5098, 0.3489], ["Si", 0.125, 0.125, 0.3035], ["Si", 0.375, 0.375, 0.3035], ["Si", 0.125, 0.625, 0.3035], ["Si", 0.375, 0.875, 0.3035], ["Si", 0.625, 0.125, 0.3035], ["Si", 0.875, 0.375, 0.3035], ["Si", 0.625, 0.625, 0.3035], ["Si", 0.875, 0.875, 0.3035], ["Si", 0.0, 0.0, 0.2601], ["Si", 0.25, 0.25, 0.2601], ["Si", 0.0, 0.5, 0.2601], ["Si", 0.25, 0.75, 0.2601], ["Si", 0.5, 0.0, 0.2601], ["Si", 0.75, 0.25, 0.2601], ["Si", 0.5, 0.5, 0.2601], ["Si", 0.75, 0.75, 0.2601], ["Si", 0.125, 0.375, 0.2168], ["Si", 0.375, 0.125, 0.2168], ["Si", 0.125, 0.875, 0.2168], ["Si", 0.375, 0.625, 0.2168], ["Si", 0.625, 0.375, 0.2168], ["Si", 0.875, 0.125, 0.2168], ["Si", 0.625, 0.875, 0.2168], ["Si", 0.875, 0.625, 0.2168], ["Si", 0.0, 0.25, 0.1734], ["Si", 0.25, 0.0, 0.1734], ["Si", 0.0, 0.75, 0.1734], ["Si", 0.25, 0.5, 0.1734], ["Si", 0.5, 0.25, 0.1734], ["Si", 0.75, 0.0, 0.1734], ["Si", 0.5, 0.75, 0.1734], ["Si", 0.75, 0.5, 0.1734], ["Si", 0.125, 0.125, 0.1301], ["Si", 0.375, 0.375, 0.1301], ["Si", 0.125, 0.625, 0.1301], ["Si", 0.375, 0.875, 0.1301], ["Si", 0.625, 0.125, 0.1301], ["Si", 0.875, 0.375, 0.1301], ["Si", 0.625, 0.625, 0.1301], ["Si", 0.875, 0.875, 0.1301], ["Si", 0.9956, 0.0001, 0.0868], ["Si", 0.2549, 0.248, 0.0869], ["Si", 0.9951, 0.499, 0.0844], ["Si", 0.2573, 0.7475, 0.0883], ["Si", 0.5089, 0.9859, 0.0859], ["Si", 0.7558, 0.2482, 0.0849], ["Si", 0.5029, 0.4969, 0.0846], ["Si", 0.7539, 0.7469, 0.0826], ["Si", 0.1281, 0.3734, 0.0438], ["Si", 0.377, 0.1086, 0.0467], ["Si", 0.1255, 0.8686, 0.0488], ["Si", 0.3788, 0.629, 0.0419], ["Si", 0.6367, 0.375, 0.0401], ["Si", 0.8776, 0.1212, 0.0391], ["Si", 0.633, 0.8693, 0.0352], ["Si", 0.8692, 0.6158, 0.0353], ["Si", 0.0326, 0.2254, 0.9998], ["Si", 0.2251, 0.0039, 0.0033], ["Si", 0.0206, 0.7398, 0.0032], ["Si", 0.2254, 0.5278, 0.0028], ["Si", 0.5171, 0.2252, 0.0074], ["Si", 0.7297, 0.0276, 0.9909], ["Si", 0.5248, 0.7173, 0.9938], ["Si", 0.7294, 0.5042, 0.9838], ["O", 0.2016, 0.8027, 0.5808], ["O", 0.2875, 0.1713, 0.4796], ["O", 0.8512, 0.0447, 0.793], ["O", 0.4806, 0.7619, 0.9468], ["O", 0.1857, 0.1432, 0.641], ["O", 0.5015, 0.148, 0.6601], ["Sc", 0.9233, 0.3195, 0.9006], ["O", 0.7368, 0.7582, 0.9436], ["O", 0.328, 0.2511, 0.7251], ["O", 0.9906, 0.6905, 0.9022], ["O", 0.5428, 0.2703, 0.9004], ["Sc", 0.6209, 0.6848, 0.904], ["O", 0.6418, 0.1358, 0.4433], ["O", 0.4156, 0.7432, 0.7261], ["O", 0.0015, 0.6552, 0.561], ["O", 0.9404, 0.132, 0.5966], ["O", 0.0377, 0.3713, 0.6791], ["O", 0.4208, 0.953, 0.7886], ["O", 0.0088, 0.8593, 0.5169], ["Sc", 0.1721, 0.5064, 0.6806], ["O", 0.8164, 0.9723, 0.5435], ["Sc", 0.6251, 0.9958, 0.5385], ["O", 0.3587, 0.491, 0.7989], ["O", 0.5171, 0.5178, 0.8864], ["O", 0.7323, 0.7552, 0.4877], ["O", 0.7331, 0.6281, 0.5649], ["O", 0.3263, 0.7235, 0.8055], ["O", 0.1588, 0.7738, 0.7404], ["O", 0.6029, 0.5908, 0.9796], ["Sc", 0.9878, 0.6678, 0.7373], ["Hf", 0.7165, 0.1708, 0.7944], ["O", 0.1211, 0.5263, 0.7414], ["Sc", 0.3244, 0.0194, 0.5129], ["O", 0.8924, 0.0334, 0.6779], ["Sc", 0.5268, 0.5902, 0.7023], ["Hf", 0.8751, 0.8379, 0.9168], ["O", 0.2928, 0.238, 0.8975], ["Sc", 0.0561, 0.7321, 0.6231], ["O", 0.1078, 0.0114, 0.789], ["O", 0.6665, 0.1162, 0.7352], ["Sc", 0.1343, 0.7388, 0.5259], ["Sc", 0.9935, 0.0405, 0.5317], ["O", 0.3556, 0.506, 0.7091], ["O", 0.104, 0.2971, 0.7921], ["Sc", 0.7158, 0.4667, 0.7699], ["O", 0.6762, 0.096, 0.595], ["Sc", 0.9922, 0.3545, 0.7462], ["O", 0.7785, 0.34, 0.5377], ["Sc", 0.8351, 0.853, 0.8063], ["O", 0.7867, 0.2926, 0.6592], ["Sc", 0.8238, 0.991, 0.618], ["O", 0.2498, 0.0001, 0.7209], ["Sc", 0.8544, 0.787, 0.5433], ["O", 0.6153, 0.8381, 0.5706], ["O", 0.6165, 0.1317, 0.9812], ["O", 0.5049, 0.9844, 0.4825], ["Sc", 0.8019, 0.2645, 0.5918], ["O", 0.1427, 0.1242, 0.986], ["O", 0.9731, 0.2885, 0.9589], ["O", 0.0208, 0.4645, 0.8759], ["O", 0.9231, 0.9317, 0.8624], ["O", 0.2835, 0.9538, 0.9584], ["O", 0.7641, 0.4622, 0.9351], ["Sc", 0.1879, 0.315, 0.8495], ["O", 0.767, 0.4951, 0.8342], ["Hf", 0.3778, 0.6053, 0.8519], ["O", 0.774, 0.7406, 0.8622], ["Sc", 0.993, 0.0752, 0.8339], ["Sc", 0.871, 0.4758, 0.6638], ["O", 0.2668, 0.8329, 0.4814], ["O", 0.9072, 0.8488, 0.7371], ["O", 0.7755, 0.2387, 0.8706], ["Sc", 0.3652, 0.8571, 0.9045], ["Sc", 0.3523, 0.1242, 0.9381], ["O", 0.5962, 0.3306, 0.8043], ["Sc", 0.3963, 0.3843, 0.9181], ["O", 0.8284, 0.3029, 0.7717], ["O", 0.5504, 0.558, 0.4763], ["O", 0.9816, 0.8434, 0.969], ["O", 0.6812, 0.8636, 0.7704], ["Sc", 0.2037, 0.9821, 0.6087], ["O", 0.2655, 0.7005, 0.8928], ["Sc", 0.4222, 0.0718, 0.8384], ["Sc", 0.2045, 0.1644, 0.7639], ["Sc", 0.5814, 0.6669, 0.5264], ["O", 0.7722, 0.0076, 0.9407], ["O", 0.0529, 0.1643, 0.7214], ["O", 0.4211, 0.6565, 0.5525], ["Sc", 0.5186, 0.7886, 0.7827], ["O", 0.2667, 0.4687, 0.8763], ["O", 0.584, 0.3952, 0.7211], ["Sc", 0.2506, 0.8899, 0.7962], ["O", 0.5012, 0.7553, 0.8599], ["Hf", 0.9037, 0.6038, 0.8531], ["O", 0.905, 0.4244, 0.6027], ["O", 0.006, 0.6173, 0.6697], ["Hf", 0.6875, 0.7252, 0.6243], ["O", 0.6113, 0.0792, 0.8382], ["O", 0.5964, 0.6141, 0.7621], ["O", 0.3328, 0.2183, 0.8103], ["Sc", 0.0101, 0.1937, 0.6593], ["O", 0.9616, 0.4996, 0.4871], ["O", 0.2706, 0.4828, 0.9563], ["Sc", 0.4321, 0.3558, 0.7655], ["O", 0.3875, 0.38, 0.4502], ["O", 0.1722, 0.0379, 0.5492], ["O", 0.0443, 0.2107, 0.8718], ["Sc", 0.3276, 0.1258, 0.6809], ["Sc", 0.6471, 0.3836, 0.8664], ["O", 0.105, 0.8899, 0.657], ["O", 0.1325, 0.6484, 0.4576], ["O", 0.3607, 0.9253, 0.6414], ["Sc", 0.7545, 0.9507, 0.7176], ["Sc", 0.1439, 0.579, 0.9137], ["O", 0.6771, 0.9019, 0.6571], ["Sc", 0.3668, 0.7265, 0.605], ["O", 0.7229, 0.5931, 0.665], ["O", 0.419, 0.2745, 0.9718], ["O", 0.12, 0.6324, 0.983], ["Sc", 0.5292, 0.0029, 0.6229], ["O", 0.008, 0.0857, 0.4714], ["O", 0.2818, 0.954, 0.8567], ["O", 0.9506, 0.693, 0.8018], ["O", 0.4721, 0.0251, 0.905], ["O", 0.4442, 0.0249, 0.5631], ["Sc", 0.0447, 0.9689, 0.7187], ["Sc", 0.6368, 0.2442, 0.6904], ["Sc", 0.6444, 0.117, 0.9001], ["O", 0.8705, 0.8972, 0.4411], ["O", 0.8726, 0.5103, 0.7342], ["O", 0.2374, 0.6637, 0.649], ["Sc", 0.8709, 0.4932, 0.5458], ["Sc", 0.2836, 0.6134, 0.7562], ["O", 0.5132, 0.6893, 0.6426], ["Sc", 0.2767, 0.8281, 0.6927], ["O", 0.868, 0.8085, 0.6103]]}, "structure_after_r2scan": {"lattice_angstrom": [[10.88, 0.0, 0.0], [0.0, 10.88, 0.0], [0.0, 0.0, 31.366]], "sites_fractional": [["Si", 0.9704, 0.9969, 0.4304], ["Si", 0.2897, 0.2601, 0.439], ["Si", 0.0215, 0.5319, 0.4416], ["Si", 0.2255, 0.7523, 0.437], ["Si", 0.5296, 0.0234, 0.4329], ["Si", 0.7181, 0.2272, 0.4166], ["Si", 0.4747, 0.4872, 0.4368], ["Si", 0.7692, 0.7803, 0.437], ["Si", 0.1306, 0.3761, 0.4004], ["Si", 0.3824, 0.1278, 0.3902], ["Si", 0.1195, 0.8844, 0.3911], ["Si", 0.367, 0.6315, 0.3947], ["Si", 0.6169, 0.393, 0.3897], ["Si", 0.8767, 0.1299, 0.3831], ["Si", 0.6245, 0.8724, 0.3914], ["Si", 0.8798, 0.6319, 0.3952], ["Si", 0.01, 0.2619, 0.348], ["Si", 0.2523, 0.0023, 0.3477], ["Si", 0.0001, 0.7524, 0.3475], ["Si", 0.2473, 0.4993, 0.3501], ["Si", 0.5038, 0.2509, 0.346], ["Si", 0.745, 0.9963, 0.3452], ["Si", 0.4965, 0.7482, 0.3485], ["Si", 0.7568, 0.5073, 0.3484], ["Si", 0.125, 0.125, 0.3035], ["Si", 0.375, 0.375, 0.3035], ["Si", 0.125, 0.625, 0.3035], ["Si", 0.375, 0.875, 0.3035], ["Si", 0.625, 0.125, 0.3035], ["Si", 0.875, 0.375, 0.3035], ["Si", 0.625, 0.625, 0.3035], ["Si", 0.875, 0.875, 0.3035], ["Si", 0.0, 0.0, 0.2601], ["Si", 0.25, 0.25, 0.2601], ["Si", 0.0, 0.5, 0.2601], ["Si", 0.25, 0.75, 0.2601], ["Si", 0.5, 0.0, 0.2601], ["Si", 0.75, 0.25, 0.2601], ["Si", 0.5, 0.5, 0.2601], ["Si", 0.75, 0.75, 0.2601], ["Si", 0.125, 0.375, 0.2168], ["Si", 0.375, 0.125, 0.2168], ["Si", 0.125, 0.875, 0.2168], ["Si", 0.375, 0.625, 0.2168], ["Si", 0.625, 0.375, 0.2168], ["Si", 0.875, 0.125, 0.2168], ["Si", 0.625, 0.875, 0.2168], ["Si", 0.875, 0.625, 0.2168], ["Si", 0.0, 0.25, 0.1734], ["Si", 0.25, 0.0, 0.1734], ["Si", 0.0, 0.75, 0.1734], ["Si", 0.25, 0.5, 0.1734], ["Si", 0.5, 0.25, 0.1734], ["Si", 0.75, 0.0, 0.1734], ["Si", 0.5, 0.75, 0.1734], ["Si", 0.75, 0.5, 0.1734], ["Si", 0.125, 0.125, 0.1301], ["Si", 0.375, 0.375, 0.1301], ["Si", 0.125, 0.625, 0.1301], ["Si", 0.375, 0.875, 0.1301], ["Si", 0.625, 0.125, 0.1301], ["Si", 0.875, 0.375, 0.1301], ["Si", 0.625, 0.625, 0.1301], ["Si", 0.875, 0.875, 0.1301], ["Si", 0.9947, 0.9996, 0.0863], ["Si", 0.2515, 0.2511, 0.0876], ["Si", 0.9928, 0.5012, 0.0854], ["Si", 0.2559, 0.748, 0.0877], ["Si", 0.5055, 0.988, 0.0856], ["Si", 0.7546, 0.2471, 0.0861], ["Si", 0.5007, 0.4985, 0.0847], ["Si", 0.7502, 0.7484, 0.0829], ["Si", 0.1215, 0.3738, 0.045], ["Si", 0.3729, 0.1141, 0.0475], ["Si", 0.1246, 0.8691, 0.0475], ["Si", 0.3739, 0.6269, 0.0404], ["Si", 0.6363, 0.3748, 0.0422], ["Si", 0.869, 0.119, 0.0394], ["Si", 0.6254, 0.8669, 0.0346], ["Si", 0.865, 0.6163, 0.0367], ["Si", 0.0222, 0.2268, 0.0022], ["Si", 0.2224, 0.0126, 0.0042], ["Si", 0.0132, 0.7395, 0.0032], ["Si", 0.2154, 0.5258, 0.0029], ["Si", 0.5155, 0.2292, 0.0094], ["Si", 0.7196, 0.0244, 0.991], ["Si", 0.5205, 0.7133, 0.9918], ["Si", 0.7264, 0.5019, 0.9867], ["O", 0.1901, 0.788, 0.5801], ["O", 0.2786, 0.1678, 0.4791], ["O", 0.8353, 0.0325, 0.787], ["O", 0.4737, 0.7501, 0.9438], ["O", 0.1742, 0.1264, 0.6412], ["O", 0.4831, 0.1336, 0.657], ["Sc", 0.9021, 0.3135, 0.9037], ["O", 0.7218, 0.746, 0.9384], ["O", 0.3201, 0.2271, 0.7282], ["O", 0.9773, 0.6841, 0.8981], ["O", 0.5175, 0.2408, 0.8977], ["Sc", 0.606, 0.6717, 0.8984], ["O", 0.6369, 0.131, 0.4441], ["O", 0.3956, 0.7196, 0.728], ["O", 0.9914, 0.6439, 0.559], ["O", 0.932, 0.1191, 0.595], ["O", 0.0255, 0.3544, 0.6771], ["O", 0.4014, 0.9195, 0.7885], ["O", 0.0007, 0.8507, 0.5171], ["Sc", 0.1561, 0.4906, 0.6786], ["O", 0.8058, 0.9624, 0.5427], ["Sc", 0.6158, 0.9879, 0.5364], ["O", 0.3617, 0.4831, 0.796], ["O", 0.5003, 0.4996, 0.887], ["O", 0.7247, 0.7508, 0.4862], ["O", 0.7213, 0.6184, 0.5624], ["O", 0.2538, 0.6901, 0.8105], ["O", 0.1399, 0.7556, 0.7364], ["O", 0.5991, 0.5856, 0.982], ["Sc", 0.9721, 0.6512, 0.7348], ["Hf", 0.6972, 0.1541, 0.7869], ["O", 0.1062, 0.5057, 0.7397], ["Sc", 0.315, 0.0126, 0.5106], ["O", 0.8828, 0.0191, 0.6758], ["Sc", 0.514, 0.577, 0.6986], ["Hf", 0.8617, 0.8285, 0.9142], ["O", 0.274, 0.2266, 0.9062], ["Sc", 0.0443, 0.717, 0.6209], ["O", 0.0889, 0.9902, 0.7888], ["O", 0.6508, 0.1023, 0.7284], ["Sc", 0.1255, 0.7283, 0.5241], ["Sc", 0.9859, 0.032, 0.5304], ["O", 0.3436, 0.4834, 0.7083], ["O", 0.0849, 0.2717, 0.7939], ["Sc", 0.7061, 0.4523, 0.7673], ["O", 0.6658, 0.0871, 0.5939], ["Sc", 0.9825, 0.3338, 0.7453], ["O", 0.7736, 0.3272, 0.5342], ["Sc", 0.8241, 0.8411, 0.8035], ["O", 0.7764, 0.2784, 0.6558], ["Sc", 0.8122, 0.9788, 0.6155], ["O", 0.2357, 0.9814, 0.7201], ["Sc", 0.8456, 0.7773, 0.5408], ["O", 0.6032, 0.8311, 0.5699], ["O", 0.6037, 0.1267, 0.9816], ["O", 0.4969, 0.9776, 0.4812], ["Sc", 0.7947, 0.2525, 0.5884], ["O", 0.1267, 0.1218, 0.9904], ["O", 0.9695, 0.291, 0.9603], ["O", 0.9968, 0.4545, 0.8769], ["O", 0.8972, 0.9303, 0.8596], ["O", 0.2846, 0.9659, 0.9592], ["O", 0.7639, 0.4536, 0.9395], ["Sc", 0.1736, 0.2832, 0.8538], ["O", 0.7418, 0.4827, 0.8338], ["Hf", 0.3558, 0.5901, 0.8505], ["O", 0.7601, 0.7311, 0.8584], ["Sc", 0.9712, 0.0728, 0.8303], ["Sc", 0.8577, 0.4597, 0.6614], ["O", 0.259, 0.8263, 0.4813], ["O", 0.8942, 0.8323, 0.7346], ["O", 0.7543, 0.2333, 0.8723], ["Sc", 0.3385, 0.8504, 0.9099], ["Sc", 0.3836, 0.1243, 0.9376], ["O", 0.5788, 0.3131, 0.7984], ["Sc", 0.3758, 0.3796, 0.9193], ["O", 0.8161, 0.2871, 0.771], ["O", 0.5459, 0.5499, 0.4755], ["O", 0.9671, 0.8331, 0.9668], ["O", 0.6691, 0.8525, 0.7676], ["Sc", 0.1933, 0.9673, 0.6074], ["O", 0.2594, 0.6833, 0.8973], ["Sc", 0.4115, 0.0389, 0.8373], ["Sc", 0.1913, 0.1429, 0.7659], ["Sc", 0.5716, 0.6622, 0.5237], ["O", 0.7603, 0.9996, 0.9409], ["O", 0.0411, 0.149, 0.721], ["O", 0.4129, 0.6484, 0.5513], ["Sc", 0.5152, 0.7667, 0.7808], ["O", 0.2465, 0.4509, 0.8742], ["O", 0.5747, 0.3827, 0.7151], ["Sc", 0.2277, 0.866, 0.7987], ["O", 0.4937, 0.7217, 0.8474], ["Hf", 0.8848, 0.5902, 0.8512], ["O", 0.8929, 0.4143, 0.5999], ["O", 0.9942, 0.6004, 0.6678], ["Hf", 0.6771, 0.7133, 0.6212], ["O", 0.6024, 0.0644, 0.8334], ["O", 0.594, 0.6002, 0.7559], ["O", 0.2998, 0.1768, 0.8177], ["Sc", 0.9996, 0.177, 0.6581], ["O", 0.9545, 0.494, 0.4849], ["O", 0.2518, 0.4747, 0.956], ["Sc", 0.4235, 0.3561, 0.7558], ["O", 0.3819, 0.376, 0.4516], ["O", 0.1644, 0.0252, 0.5483], ["O", 0.0196, 0.1956, 0.8737], ["Sc", 0.3144, 0.1079, 0.6813], ["Sc", 0.6177, 0.3616, 0.861], ["O", 0.0936, 0.8738, 0.6553], ["O", 0.1268, 0.6432, 0.4569], ["O", 0.3494, 0.9084, 0.6401], ["Sc", 0.7444, 0.9364, 0.7142], ["Sc", 0.1259, 0.5671, 0.9129], ["O", 0.6665, 0.8895, 0.6548], ["Sc", 0.3548, 0.7135, 0.6038], ["O", 0.712, 0.5796, 0.6614], ["O", 0.4258, 0.2863, 0.973], ["O", 0.1105, 0.6304, 0.9832], ["Sc", 0.5162, 0.9885, 0.6199], ["O", 0.0055, 0.0792, 0.471], ["O", 0.2676, 0.9278, 0.8579], ["O", 0.9319, 0.6738, 0.7988], ["O", 0.4696, 0.9975, 0.9013], ["O", 0.4348, 0.0146, 0.5615], ["Sc", 0.0333, 0.9516, 0.717], ["Sc", 0.622, 0.2304, 0.6835], ["Sc", 0.6397, 0.0981, 0.8952], ["O", 0.8661, 0.8944, 0.4425], ["O", 0.8599, 0.4907, 0.7314], ["O", 0.2261, 0.6463, 0.6478], ["Sc", 0.8611, 0.4833, 0.5425], ["Sc", 0.2636, 0.5967, 0.7559], ["O", 0.5018, 0.6809, 0.642], ["Sc", 0.2637, 0.8106, 0.6918], ["O", 0.8569, 0.7958, 0.6083]]}, "definitions": "The barrier for holes is the channel's valence edge less the insulator's, and that for electrons is the insulator's conduction edge less the channel's. By our own rule, the glass's valence edge passes over one filled level for every 20 anions, which in oxides usually puts it 0.2 to 0.7 eV under the highest, and with nitrogen can put it further. Its conduction edge passes over up to as many empty levels that are spread over fewer than ten atoms.", "run_times": ["r²SCAN and HSE06 on the channel's crystal in our DFT code (8 atoms): 26 s on 16 vCPUs (Intel Xeon).", "melt, quench and vibrations of the glass with PET-MAD, 6 runs (102 atoms): 848 to 882 s each on 4 vCPUs (Intel Xeon).", "r²SCAN relaxation of the glass in our DFT code, 6 runs (102 atoms): 96 to 300 s each on 16 vCPUs (AMD EPYC, Intel Xeon).", "levels of the glass in our DFT code, once with HSE06 and twice with dielectric-dependent PBE0, 6 runs (102 atoms): 408 to 604 s each on 16 vCPUs (AMD EPYC, Intel Xeon).", "melt and quench of the insulator on the channel with PET-MAD, 10 runs (224 atoms): 501 to 1,150 s each on 16 vCPUs (AMD EPYC, Intel Xeon).", "r²SCAN relaxation of the stack in our DFT code, 10 runs (224 atoms): 119 to 291 s each on 16 vCPUs (AMD EPYC, Intel Xeon)."]}